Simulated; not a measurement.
{"property": "capture of carriers at a defect's level", "host": "β-Ga₂O₃", "formula": "Ga2O3", "space_group": "C2/m", "defect": "Te on a site of O", "symbol": "Te_O", "level": "(+3/+2)", "lies_on": "site 1 of O's 3 kinds (3 Ga at a mean 1.91 Å in the crystal)", "series": ["Capture at the levels of Te_O in β-Ga₂O₃", "Capture at the (+3/+2) level of Te_O in β-Ga₂O₃, alone and with a neighbouring defect", "Capture at the (+3/+2) level of defects on a site of O in β-Ga₂O₃", "Capture at the (+3/+2) level of Te on an anion's site, in several hosts"], "method": "Every value is calculated by DFT, and not measured, in our plane-wave PAW DFT code. Each is under its method's name: the screened hybrid HSE06; DD-r²SCAN, which is r²SCAN with a share of 1/ε∞ = 0.265 of unscreened exact exchange; the middle-range hybrid HISS; or plain r²SCAN, whose gap is too narrow. The cell has 170 sites, on r²SCAN's lattice, with one mean-value k-point and smooth cutoffs centred on 510 eV (HSE06 and HISS) and 540 eV (DD-r²SCAN and r²SCAN). Each charge's start came from a search of many sites, shapes and spins in r²SCAN and HSE06. HSE06 relaxed those starts. To find two states that a downhill path joins, one charge's structure is then given the other charge and relaxed. Each method relaxed both states at those spins, and followed each along the line through the minima, with closed shells kept unpolarised. Lower electronic states were searched for at both minima's structures, and not at the other points. The points take a looser SCF tolerance than the default, which moved a test's energy by under 0.2 meV. Where the carrier leaves its orbital on the defect, the difference of the two curves is extended as a straight line. Levels have Kumagai and Oba's correction (Phys. Rev. B 89, 195205), and count from that method's own band edges. The ions beyond the cell are added, as a second vibration that a point charge displaces, to the relaxation energies, Huang–Rhys factors, light, barriers and cross-sections. Cross-sections follow Alkauskas, Yan and Van de Walle (Phys. Rev. B 90, 075202), on each method's anharmonic curves. All take HSE06's electron–phonon coupling with the bands within 26 meV of the edge, uncorrected for the cell's charge, and a point charge's Sommerfeld factor at HSE06's harmonic mean mass. That analysis is by our own code. There is no spin–orbit coupling, dispersion term, vibrational entropy or narrowing of the gap by vibrations.", "lab_check": {"result": "This kind missed most of the marks that were set before it was compared with measurements. Only its levels passed. The figures are HSE06's, mostly for Si, Ge and GaN, and no gate oxide or silicon nitride was checked.", "levels": "Passed in HSE06 and DD-r²SCAN, and missed in the other two. 55 of 57 were found, and missed by 0.13 eV on average (10% of the gap), and by up to 0.67. DD-r²SCAN's missed by 0.13, HISS's by 0.18 and r²SCAN's by 0.28. Differences within a host missed by 0.14 eV, which is 90% of their mean size, though those over 0.2 eV had the right sign in 93% of pairs. The only three in oxides (Ga₂O₃ and ZnO) were all about 0.4 eV too shallow (34 to 71% of their depth). HSE06's gaps of GaN and AlN are 8% too narrow, and the other hybrids' 5 to 16% too wide. Oxides' gaps may be further off.", "relaxation_energies": "Missed. 20 were too large by 0.17 eV on average (53% of the measured mean), as an offset and not a factor, and the other hybrids' were larger still. In GaN about 0.07 eV of that comes from how the measured ones are defined. Changes within a host were good to 28%, and those over 0.1 eV had the right sign in 96% of pairs. Ten phonon energies were 37% too low, largely as they leave out the ions beyond the cell.", "light": "Missed. All 16 energies were too low, by 0.45 eV on average (17%; DD-r²SCAN's missed by 12% and HISS's by 11%) and by up to 1.3 in ZnO, though changes over 0.2 eV within a host all had the right sign. Ten widths in GaN were within 11% on average, but their order was unreliable.", "cross_sections": "Missed badly. 30 of 44 got a value. The 16 that release under three times their relaxation energy were off by a median factor of 10, and by up to 10⁵. The other 14 were off by a median factor of about 6,000, and by up to 10¹⁰ or more, nearly all too low, as were all 7 at attractive centres.", "barriers": "Missed. The cross-sections' own had a value for only 11, which missed by 0.02 eV on average, or as much as their size. Of the 16 classical barriers on the curves, 8 were under 0.1 eV, and the rest were 0.12 to 2.3 eV. So a high barrier or a small cross-section here doesn't show that the real capture is slow."}, "known_error": "A random sample, of 69 levels of 25 defects, was repeated in HSE06 in a cell about twice as large, at one k-point. In gaps over 2 eV the levels moved by 0.3% of the gap on average, the relaxation energies by 1.5% of their mean and the barriers by 5% of theirs. In narrower gaps those were 1.3%, 7% and 27%, the last mostly in a few cases. Cross-sections typically moved under twofold, but at worst by over 10⁵ (in Ge). By the later, fuller set of those repeats, about one in nine distances between the minima, and one in seven Huang–Rhys factors, moved by 10% or more. Searching 26 crossings in all coordinates changed their barriers by about 20% of their mean, and lowered 5 by over 0.1 eV. In a small cell, VASP's HSE06 repeated 172 sums of the two relaxation energies to 0.3% of their mean in the wider gaps, and to 0.5% in the narrower. In one more it ended in another electronic state, and was 55% higher. A barrier that rests on an extended curve is rough. Searching 47 defects again, with three times the random moves, found a state that was over 0.1 eV lower at 5 of their 154 stable charges (3%), all in oxides.", "definitions": "Q is the mass-weighted distance along the straight line from the higher charge's minimum (x = 0) to the lower's (x = 1). A charge's relaxation energy is its energy at the other's structure above its own minimum. Its phonon energy is from the cell's curvature along Q about that minimum, and its Huang–Rhys factor counts the phonons in its relaxation. A barrier on the curves is the least classical energy at which the two states meet, with the carrier at its band's edge. Tunnelling or a crossing off the line can make a real activation energy far lower, and a repulsive centre's field adds to it. Marcus's is (released − λ)²/4λ, for the mean relaxation energy λ, where the two are within twofold. A capture is inverted if it releases more than the final charge's relaxation energy. Light's energies are vertical ones, between the level and that band's edge. They're given where they lie in the gap and both charges keep the carrier on the defect, and don't show that it glows. A width is at half height, for a Gaussian. It takes one vibration along the line for all those in the cell, and so is narrower than they would give wherever soft and stiff ones both take part. A cross-section is for direct capture by many phonons alone, into one final structure, and is the coefficient over √(3kT/m), with the density-of-states mass. It leaves out capture through excited or hydrogen-like states, other vibrations, Auger capture and light, so a real one can be far larger. The carrier is taken to be in its band, though many oxides trap holes by themselves. A host's atom between the sites, with an empty site beside it, has sometimes just swung aside by about 1 Å, with its bonds whole. A small v is a vacancy.", "notes_with_values_in_HSE06_unless_they_name_another_method": ["In this host HSE06 traps a hole with no defect, about 0.24 eV from its band's edge. So a defect binds one only by as much as its level is deeper than that."], "band_gap_eV": {"HSE06": 4.21, "DD-r²SCAN": 5.54, "HISS": 5.39, "r²SCAN": 3.02}, "level_above_valence_band_eV": {"HSE06": 1.52, "DD-r²SCAN": 2.12, "HISS": 1.95, "r²SCAN": 0.79}, "distance_between_the_minima_u½Å": {"HSE06": 4.18, "DD-r²SCAN": 4.41, "HISS": 4.29, "r²SCAN": 4.17}, "longest_move_of_an_atom_Å": {"HSE06": 0.32, "DD-r²SCAN": 0.34, "HISS": 0.31, "r²SCAN": 0.33}, "part_of_each_relaxation_energy_from_ions_beyond_the_cell_eV": 0.3, "states": [{"charge": 3, "net_spin_μB": 1, "structure_in_HSE06": "One Te lies 0.79 Å from a 3-fold site of O, with 1 O at 1.99 Å and 4 Ga at 2.69 to 3.07 Å. One Ga lies between the sites, with 6 O at 1.84 to 2.35 Å, 1 Ga at 2.60 Å and 1 Te at 2.73 Å. A 4-fold site of Ga is empty, 1.49 Å from the Te and 1.28 Å from the Ga. Those two atoms are 2.73 Å apart. Of the host's other atoms, these have drawn apart: Ga–O from 1.94 to 2.64 Å.", "relaxation_energy_eV": {"HSE06": 1.08, "DD-r²SCAN": 1.14, "HISS": 1.17, "r²SCAN": 0.97}, "phonon_energy_meV": {"HSE06": 21, "DD-r²SCAN": 20, "HISS": 21, "r²SCAN": 20}, "Huang_Rhys_factor": {"HSE06": 41.0, "DD-r²SCAN": 45.0, "HISS": 46.0, "r²SCAN": 37.0}}, {"charge": 2, "net_spin_μB": 0, "structure_in_HSE06": "One Te lies 0.65 Å from a 3-fold site of O, with 1 O at 2.02 Å and 4 Ga at 2.53 to 3.09 Å. Of the host's other atoms, these have drawn together: Ga–Ga from 3.61 to 2.81 Å. Of the host's other atoms, these have drawn apart: Ga–O from 1.94 to 2.67 Å.", "relaxation_energy_eV": {"HSE06": 1.13, "DD-r²SCAN": 1.21, "HISS": 1.3, "r²SCAN": 1.02}, "phonon_energy_meV": {"HSE06": 21, "DD-r²SCAN": 21, "HISS": 22, "r²SCAN": 19}, "Huang_Rhys_factor": {"HSE06": 44.0, "DD-r²SCAN": 48.0, "HISS": 49.0, "r²SCAN": 41.0}}], "electron_capture": {"reaction": "Te_O(+3) + e⁻ → Te_O(+2)", "centre": "attractive", "energy_released_eV": {"HSE06": 2.69, "DD-r²SCAN": 3.43, "HISS": 3.44, "r²SCAN": 2.24}, "Marcus's_barrier_eV": {"HSE06": 0.57, "DD-r²SCAN": 1.07, "HISS": 0.98, "r²SCAN": 0.39}, "emitted_light_eV": {"HSE06": 1.55, "DD-r²SCAN": 2.21, "HISS": 2.14, "r²SCAN": 1.22}, "its_width_at_0_K_eV": {"HSE06": 0.47, "DD-r²SCAN": 0.48, "HISS": 0.5, "r²SCAN": 0.45}, "absorbed_light_that_frees_the_carrier_eV": {"HSE06": 3.76, "DD-r²SCAN": 4.57, "HISS": 4.61}, "doubts_on_the_cross_section": "The coupling along the line is very weak, as it is where symmetry forbids it, so other vibrations, or a band just past the edge, may carry the capture. An attractive centre often captures much faster through its hydrogen-like states.", "direct_multiphonon_cross_section_at_300_K_cm²": {"HSE06": 3.6e-23, "DD-r²SCAN": "under 1e-24", "HISS": "under 1e-24", "r²SCAN": 2.3e-21}, "in_HSE06": {"coupling_eV_per_u½Å": 0.0003, "coupling_taken_at": "Te_O(+2)", "Sommerfeld_factor_at_300_K": 23.0, "coefficient_at_300_K_cm³_per_s": 8.1e-16, "cross_section_cm²": {"150 K": 3.6e-24, "450 K": 3.1e-22}, "its_activation_energy_near_300_K_eV": 0.12}}, "hole_capture": {"reaction": "Te_O(+2) + h⁺ → Te_O(+3)", "centre": "repulsive", "energy_released_eV": {"HSE06": 1.52, "DD-r²SCAN": 2.12, "HISS": 1.95, "r²SCAN": 0.79}, "barrier_on_the_curves_eV": {"HSE06": 0.06, "r²SCAN": 0.01}, "Marcus's_barrier_eV": {"HSE06": 0.04, "DD-r²SCAN": 0.19, "HISS": 0.1, "r²SCAN": 0.01}, "emitted_light_eV": {"HSE06": 0.45, "DD-r²SCAN": 0.97, "HISS": 0.78}, "its_width_at_0_K_eV": {"DD-r²SCAN": 0.46, "HISS": 0.47}, "absorbed_light_that_frees_the_carrier_eV": {"HSE06": 2.65, "DD-r²SCAN": 3.33, "HISS": 3.25, "r²SCAN": 1.8}, "doubts_on_the_cross_section": "A point charge overstates the repulsion of so heavy or weakly screened a carrier.", "direct_multiphonon_cross_section_at_300_K_cm²": {"HSE06": "under 1e-24", "DD-r²SCAN": "under 1e-24", "HISS": "under 1e-24", "r²SCAN": 2.4e-24}, "in_HSE06": {"coupling_eV_per_u½Å": 0.0039, "coupling_taken_at": "Te_O(+3)", "Sommerfeld_factor_at_300_K": 2.8e-09}}, "agreement_between_methods": {"the_level_lies": {"in the gap's lower half": "HSE06, DD-r²SCAN, HISS and r²SCAN"}, "the_lower_barrier_on_the_curves_is": {"the hole's": "HSE06, DD-r²SCAN, HISS and r²SCAN"}, "the_electron's_capture_is": {"inverted": "HSE06, DD-r²SCAN, HISS and r²SCAN"}, "the_hole's_capture_is": {"inverted": "HSE06, DD-r²SCAN and HISS", "not inverted": "r²SCAN"}, "range_of_λ_among_the_hybrids_as_percent_of_its_mean": 11}, "atoms_in_HSE06": {"orbital_that_takes_the_carrier": "By Löwdin's projections at x = 0.5 and one k-point, which can make like atoms differ, it has 53% on Te1 (mostly p), 9% on O8 (mostly p) and 6% on O9 (mostly p), and 2% on the half of the atoms that is furthest from the defect.", "bonds_and_near_distances_that_change_most_Å_from_+3_to_+2": ["O6–Ga1 2.284 → 2.618", "O5–Ga1 2.256 → 2.524", "Ga2–Ga1 2.605 → 2.810", "Te1–Ga1 2.734 → 2.547", "Ga3–Te1 2.695 → 2.532", "Ga4–Te1 2.850 → 2.716"], "columns": "atom | place at x = 0, in Å from the defect's middle | move to x = 1, in Å | moments at x = 0 and 1, in μB | Bader charges likewise", "nearest_atoms": ["Te1 | 0.78 -0.08 1.17 | -0.03 -0.03 0.16 | 0.52 0.00 | 0.70 0.27", "Ga1 | -0.62 0.03 -1.18 | 0.11 -0.04 0.29 | 0.01 0.00 | 1.96 1.88", "O1 | -1.22 1.54 -0.31 | 0.00 0.04 -0.05 | 0.00 0.00 | -1.32 -1.32", "O2 | -1.24 -1.50 -0.34 | -0.05 -0.09 -0.08 | 0.05 0.00 | -1.32 -1.32", "O3 | 1.22 0.05 -1.56 | 0.00 0.01 0.03 | 0.00 0.00 | -1.34 -1.34", "O4 | 2.44 -1.11 0.82 | 0.01 0.04 0.01 | 0.04 0.00 | -1.25 -1.25", "O5 | -0.62 -1.34 -2.97 | 0.04 -0.05 -0.03 | 0.00 0.00 | -1.34 -1.34", "O6 | -0.62 1.45 -2.97 | 0.04 0.06 -0.05 | 0.00 0.00 | -1.34 -1.34", "O7 | -2.83 0.05 -2.00 | -0.05 0.01 -0.04 | 0.00 0.00 | -1.36 -1.36", "O8 | 2.71 1.54 0.56 | 0.12 0.08 -0.04 | 0.11 0.00 | -1.30 -1.33", "Ga2 | -1.77 0.06 -3.52 | 0.10 0.00 0.07 | 0.00 0.00 | 1.95 1.95", "Ga3 | -0.12 -1.62 3.18 | -0.01 -0.06 -0.08 | 0.04 0.00 | 1.92 1.87", "Ga4 | -0.12 1.71 3.19 | 0.06 0.02 -0.04 | 0.02 0.00 | 1.96 1.94", "O9 | 0.28 -3.00 1.82 | -0.01 -0.12 -0.01 | 0.06 0.00 | -1.32 -1.34"]}, "curves_in_HSE06": {"columns": "x | Q in u½Å | the cell's energy in eV above its own minimum, of Te_O(+3) | of Te_O(+2). Brackets mark a point that the curve leaves out, as one charge's electrons are changing their state there or before it, and a dash one that wasn't obtained.", "points": ["-1.46 | -6.09 | 2.638 | (5.402)", "-1.12 | -4.68 | 1.433 | (3.981)", "-0.77 | -3.24 | 0.631 | 2.720", "-0.41 | -1.71 | 0.162 | 1.676", "0.00 | 0.00 | 0.000 | 0.835", "0.25 | 1.05 | 0.054 | 0.471", "0.50 | 2.09 | 0.206 | 0.212", "0.75 | 3.14 | 0.449 | 0.054", "1.00 | 4.18 | 0.781 | 0.000", "1.40 | 5.88 | 1.509 | 0.153", "1.79 | 7.50 | 2.447 | 0.623", "2.16 | 9.05 | (3.472) | 1.423", "2.53 | 10.60 | – | 2.622"]}, "host_crystal": {"primitive_cell_Å": ["0.0000 3.0398 0.0000", "-1.3888 0.0000 5.6410", "6.1283 -1.5199 0.0022"], "supercell_matrix": [[-2, -2, -1], [-4, 1, 0], [1, -1, -2]], "nearest_image_Å": 12.6, "means_over_directions_in_r²SCAN": {"optical_permittivity": 3.78, "static_permittivity": 11.0, "mean_longitudinal_optical_phonon_meV": 80}, "masses_of_one_band_and_valley_in_HSE06": {"electron": {"density_of_states": 0.27, "harmonic_mean": 0.27}, "hole": {"density_of_states": 3.7, "harmonic_mean": 3.6}}}, "notes_on_the_results": {"notes_with_values_in_HSE06_unless_they_name_another_method": ["Te_O(+3) is never the lowest charge (a negative U), by at least 0.21 eV: +4 and +2 are equal at 1.73 eV from the valence band's edge."]}, "run_times": ["HSE06 relaxation and search for lower electronic states in our DFT code, 3 runs (170 atoms): 21 to 26 s each on one H200.", "HSE06 in our DFT code: both charges' relaxations, the points of both curves, and the searches for lower electronic states (170 atoms): 169 s on one H200.", "HSE06 relaxation of the perfect supercell, and band edges in the primitive cell, in our DFT code (170 atoms): 19 s on one H200.", "HSE06 electron–phonon couplings with the band edges in our DFT code (170 atoms): 147 s on one H200.", "DD-r²SCAN in our DFT code: both charges' relaxations, the points of both curves, and the searches for lower electronic states (170 atoms): 244 s on one H200.", "DD-r²SCAN relaxation of the perfect supercell, and band edges in the primitive cell, in our DFT code (170 atoms): 17 s on one H200.", "HISS in our DFT code: both charges' relaxations, the points of both curves, and the searches for lower electronic states (170 atoms): 242 s on one H200.", "HISS relaxation of the perfect supercell, and band edges in the primitive cell, in our DFT code (170 atoms): 51 s on one H200.", "r²SCAN in our DFT code: both charges' relaxations, the points of both curves, and the searches for lower electronic states (170 atoms): 532 s on 32 vCPUs (AMD EPYC).", "r²SCAN relaxation of the perfect supercell, and band edges in the primitive cell, in our DFT code (170 atoms): 20 s on 32 vCPUs (AMD EPYC)."]}